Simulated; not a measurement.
{"formula": "Ca10Ge16B6O51", "space_group": "Pba2", "property": "relaxed structure and ground state", "method": {"name": "optB88-vdW", "program": "VASP 6.6.1", "in_general": "The crystal is relaxed with density functional theory in VASP, a plane-wave PAW code, using optB88-vdW, a nonlocal van der Waals functional, with spin. DFT starts from a learned potential's guess (PET-MAD or PET-OMat) where that lies near the starting structure, and from the starting structure too where the guess goes far. A few collinear magnetic orders are tried wherever a moment survives, and the relaxation keeps the starting symmetry unless such an order lowers it. All this is at 0 K, for perfectly ordered crystals, without zero-point energy, spin–orbit coupling or a Hubbard U. VASP gives the energies, forces and stresses, and our own optimiser moves the atoms and the cell, with the stress corrected for the finite cutoff."}, "values": {"volume_Å3_per_atom": 11.53, "density_g_per_cm3": 4.24, "formation_energy_eV_per_atom": -2.432, "band_gap_eV": 2.91, "least_direct_gap_eV": 2.97, "magnetic_order": "none"}, "structure": {"cell": {"a": 15.198, "b": 26.517, "c": 4.751}, "sites": [["Ca", "4c", 0.0065, 0.099, -0.0012], ["Ca", "4c", 0.1157, 0.7957, 0.0126], ["Ca", "4c", 0.1387, 0.6465, 1], ["Ca", "4c", 0.1466, 0.2235, 0.0138], ["Ca", "4c", 0.2444, 0.9244, 0.0312], ["Ge", "4c", 0.009, 0.7154, 0.5135], ["Ge", "4c", 0.0411, 0.4228, 0.5212], ["Ge", "4c", 0.0807, 0.3466, 0.0213], ["Ge", "4c", 0.107, 0.9942, 0.5124], ["Ge", "4c", 0.1468, 0.5253, 0.5174], ["Ge", "4c", 0.1887, 0.1298, 0.5202], ["Ge", "4c", 0.2153, 0.0494, 0.0195], ["Ge", "4c", 0.2151, 0.3232, 0.5256], ["B", "4c", 0.0196, 0.1783, 0.4803], ["B", "4c", 0.1231, 0.881, 0.4895], ["B", "4c", 0.2005, 0.7231, 0.5534], ["O", "2a", 0, 0, 0.6859], ["O", "4c", 0.0005, 0.3823, 0.7904], ["O", "4c", 0.0051, 0.2284, 0.3213], ["O", "4c", 0.0183, 0.6673, 0.2565], ["O", "4c", 0.0249, 0.1814, 0.773], ["O", "4c", 0.0493, 0.8542, 0.3595], ["O", "4c", 0.0564, 0.5554, 0.3464], ["O", "4c", 0.0689, 0.2886, 0.7877], ["O", "4c", 0.1033, 0.1589, 0.3285], ["O", "4c", 0.1062, 0.4703, 0.6934], ["O", "4c", 0.1129, 0.4014, 0.2506], ["O", "4c", 0.1109, 0.7185, 0.7019], ["O", "4c", 0.1101, 0.0417, 0.248], ["O", "4c", 0.1156, 0.9347, 0.3405], ["O", "4c", 0.1287, 0.8821, 0.7819], ["O", "4c", 0.1433, 0.0912, 0.7881], ["O", "4c", 0.1468, 0.301, 0.252], ["O", "4c", 0.1769, 0.365, 0.7892], ["O", "4c", 0.1856, 0.9932, 0.7894], ["O", "4c", 0.1867, 0.5664, 0.7858], ["O", "4c", 0.2006, 0.7227, 0.2627], ["O", "4c", 0.2027, 0.8573, 0.3378], ["O", "4c", 0.2216, 0.5038, 0.2526], ["O", "4c", 0.2385, 0.7701, 0.7025], ["O", "4c", 0.2442, 0.6037, 0.2524], ["O", "4c", 0.2474, 0.1787, 0.6998]], "relaxed_in": "optB88-vdW", "starting_structure": "a measured one from the Crystallography Open Database", "before_relaxation": {"space_group": "Pba2", "cell": {"a": 15.119, "b": 26.338, "c": 4.714}, "sites": [["Ca", "4c", 0.0071, 0.0986, 0], ["Ca", "4c", 0.1161, 0.7956, 0.0095], ["Ca", "4c", 0.138, 0.6457, 0.9988], ["Ca", "4c", 0.1468, 0.2235, 0.0119], ["Ca", "4c", 0.2459, 0.9247, 0.0261], ["Ge", "4c", 0.0088, 0.7155, 0.5107], ["Ge", "4c", 0.0412, 0.4223, 0.517], ["Ge", "4c", 0.0807, 0.3461, 0.018], ["Ge", "4c", 0.1074, 0.9942, 0.511], ["Ge", "4c", 0.147, 0.5252, 0.5138], ["Ge", "4c", 0.1885, 0.1293, 0.5162], ["Ge", "4c", 0.2154, 0.0493, 0.0168], ["Ge", "4c", 0.2147, 0.3232, 0.5212], ["B", "4c", 0.0198, 0.1785, 0.4807], ["B", "4c", 0.1249, 0.8808, 0.4898], ["B", "4c", 0.2007, 0.7227, 0.5388], ["O", "2a", 0, 0, 0.6728], ["O", "4c", 0.0018, 0.3822, 0.7872], ["O", "4c", 0.0064, 0.2285, 0.3211], ["O", "4c", 0.0176, 0.6677, 0.2529], ["O", "4c", 0.0253, 0.1812, 0.7718], ["O", "4c", 0.0499, 0.854, 0.3587], ["O", "4c", 0.057, 0.5561, 0.3537], ["O", "4c", 0.0675, 0.2891, 0.7823], ["O", "4c", 0.1031, 0.158, 0.3273], ["O", "4c", 0.1071, 0.47, 0.6805], ["O", "4c", 0.1112, 0.4007, 0.2461], ["O", "4c", 0.1114, 0.7183, 0.6914], ["O", "4c", 0.1118, 0.0413, 0.2458], ["O", "4c", 0.1161, 0.9351, 0.3399], ["O", "4c", 0.1291, 0.8822, 0.7827], ["O", "4c", 0.1448, 0.0909, 0.7845], ["O", "4c", 0.1466, 0.3016, 0.2507], ["O", "4c", 0.1763, 0.3639, 0.7859], ["O", "4c", 0.1844, 0.9942, 0.7861], ["O", "4c", 0.1877, 0.5651, 0.7825], ["O", "4c", 0.2009, 0.7224, 0.2555], ["O", "4c", 0.2032, 0.8576, 0.3379], ["O", "4c", 0.2208, 0.5046, 0.2487], ["O", "4c", 0.2399, 0.7699, 0.6934], ["O", "4c", 0.2451, 0.6028, 0.2493], ["O", "4c", 0.2478, 0.1779, 0.6922]]}}, "measured": ["The calculation began from the structure of COD 4326211 (Inorganic Chemistry, 2011, doi:10.1021/ic2008254)."], "notes_on_the_results": {"notes": ["Relaxed Ca₁₀Ge₁₆B₆O₅₁: space group Pba2, 166 atoms in the primitive cell, 11.53 Å³ per atom, 4.24 g/cm³", "Neighbours: Ca1 has 8 O (7 at 2.28 to 2.67 and 1 at 3.02 Å) [1 more O at 3.39 Å]. Ca2 has 8 O at 2.44 to 2.61 Å. Ca3 has 7 O at 2.27 to 2.56 Å [1 more O at 3.18 Å]. Ca4 has 8 O at 2.35 to 2.61 Å. Ca5 has 8 O (7 at 2.29 to 2.48 and 1 at 3.03 Å). Ge1, Ge2, Ge4, Ge5, Ge6 and Ge8 have 4 O at 1.76 to 1.83 Å [GeO₄ tetrahedron, angles 102 to 123°]. Ge3 and Ge7 have 6 O at 1.88 to 1.94 Å [GeO₆ octahedron, angles 83 to 97°]. B1, B2 and B3 have 4 O at 1.38 to 1.59 Å. O1 has 2 Ge at 1.83 Å (126° apart) and 2 Ca at 3.02 Å. O2, O4, O8, O11, O13, O16, O17, O18, O19, O20, O23 and O25 have 2 Ge at 1.76 to 1.94 Å (119 to 125° apart) and 1 Ca at 2.27 to 2.49 Å. O3, O12, O14, O22, O24 and O26 have 1 B at 1.54 to 1.59 Å, 1 Ge at 1.76 to 1.79 Å (B–O–Ge 119 to 126°) and 2 Ca at 2.38 to 2.62 Å. O5, O15 and O21 have 1 B at 1.38 to 1.40 Å and 3 Ca at 2.35 to 2.61 Å. O6 has 2 B at 1.46 and 1.47 Å (132° apart) and 2 Ca at 2.28 and 2.48 Å. O7 has 2 Ge at 1.78 and 1.79 Å (125° apart). O9 has 1 B at 1.55 Å, 1 Ge at 1.76 Å (B–O–Ge 121°) and 2 Ca at 2.37 and 2.67 Å. O10 has 2 Ge at 1.79 and 1.80 Å (123° apart) and 1 Ca at 3.03 Å. The shortest Ca–B distance is 3.08 Å, Ge–Ge 3.16 Å, Ca–Ge 3.34 Å and Ca–Ca 3.35 Å.", "Formation energy: −2.432 eV per atom, from fcc Ca (space group Fm-3m), Ge (space group Fd-3m), α-rhombohedral B (space group R-3m) and O₂ molecules.", "Magnetism: no moments survive from a start with parallel spins.", "Band gap (optB88-vdW): 2.91 eV, indirect, from the zone-boundary point k = (0, 0, 0.5) to Γ. The least direct gap is 2.97 eV, at Γ. Here k is in the reciprocal axes of the conventional cell."]}, "run_times": {"this_calculation": ["The learned potential PET-MAD, first guess at the structure, which DFT may not use (166 atoms): 63 s on 4 vCPUs (Intel Xeon).", "VASP, optB88-vdW single point, 2 runs (166 atoms): 2.3 h (12 k-points) and 2.6 h (4 k-points, spin-polarised, light settings) on 32 vCPUs.", "The learned potential PET-OMat, finite-difference Hessian to precondition DFT's relaxation (166 atoms): 86 s on 4 vCPUs (Intel Xeon).", "VASP, optB88-vdW relaxation (166 atoms, 4 k-points, 3 steps): 4.1 h on 32 vCPUs (AMD EPYC).", "VASP, optB88-vdW single point with band energies (166 atoms, 8 k-points, bands at 50 k-points): 6.5 h on 32 vCPUs (AMD EPYC).", "Together these used 499 vCPU-hours."]}}